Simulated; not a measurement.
{"formula": "HfTiCo2Ir2Zn2", "space_group": "P-4m2", "property": "orbital make-up of the electronic states", "method": {"name": "r²SCAN, with Löwdin's projections of the states", "program": "our DFT code", "known_error": "In our tests on 61 crystals, our DFT code and VASP agreed within 0.05 eV on a centre and 1 point on a share nine times in ten, but another choice of orbitals often changes a share by 10 to 60% of itself, and typically moves a centre by 0.1 eV, or by 0.3 for an early metal's d and 0.7 for a metal's p."}, "notes": ["Our DFT code projects the states on free atoms' orbitals, made orthogonal by Löwdin's method, and our own script averages over energy, so counts and shares are approximate.", "A shell's centre is the mean energy of the middle 80% of its filled states, over all its element's atoms, and its marks are the means around their 10% and 90% points. Its count includes its share of the bonds, so a formally empty shell has one too.", "In our tests against measurement (in arXiv:1505.05245 and arXiv:2007.11150), r²SCAN put the d states of Zn and Cd 1.6 to 3.2 eV too high.", "Energies are from the Fermi level, and states are counted down to −12 eV, or −17 for Hf 5d, Ti 3d and Zn 3d. A shell may have gaps between its marks, so its centre is a mean and needn't be a level. Weight in a distant band can pull a mark far out, and the centre too.", "Densities of states are of both spins, and are converged to about 5%, except beside narrow peaks and in dips. Those at the Fermi level are averaged over about 0.1 eV, so beside a steep edge they take in its tail.", "The rest of the states lies in shells that aren't named, such as most elements' outer s, or in no orbital, as between the atoms. Most metals' empty p shells aren't projected on, so their neighbours' counts and shares take in part of that weight.", "These states are calculated without spin–orbit coupling, which would split Hf 5d and Ir 5d.", "The remaining notes are on the crystal's structure and ground state.", "r²SCAN puts the magnetic metals Cr, Fe and Co too low in energy beside many of their compounds, so one that has been made can seem unstable, most of all where that element is among its competing phases.", "r²SCAN can give a metal moments that are too large, or that the real one lacks, and can choose the wrong order."], "values": {"filled_shells": {"Hf 5d": {"electrons_per_atom": 3.3, "centre_eV": -2.98, "lower_mark_eV": -6.0, "upper_mark_eV": -0.7}, "Ti 3d": {"electrons_per_atom": 2.9, "centre_eV": -2.37, "lower_mark_eV": -5.0, "upper_mark_eV": -0.5}, "Co 3d": {"electrons_per_atom": 7.9, "centre_eV": -1.77, "lower_mark_eV": -3.5, "upper_mark_eV": -0.7}, "Ir 5d": {"electrons_per_atom": 8.2, "centre_eV": -3.01, "lower_mark_eV": -5.1, "upper_mark_eV": -1.3}, "Zn 3d": {"electrons_per_atom": 9.9, "centre_eV": -7.04, "lower_mark_eV": -7.2, "upper_mark_eV": -6.3}}, "states_at_the_fermi_level_per_eV_per_atom": 0.3, "mean_states_per_eV_per_atom_in_ranges_from_the_fermi_level": {"−1.5 to 0 eV": 1.0, "−0.3 to 0 eV": 0.28, "0 to 0.3 eV": 0.3, "0 to 1.5 eV": 0.39}, "shares_at_the_fermi_level_percent": {"Co 3d": 27, "Ir 5d": 17, "Ti 3d": 15, "Hf 5d": 11, "Zn 3d": 1, "the rest": 29}, "states_at_the_fermi_level_per_eV_per_atom_of_its_element": {"Hf 5d": 0.26, "Ti 3d": 0.36, "Co 3d": 0.33, "Ir 5d": 0.21, "Zn 3d": 0.01}}, "structure": {"cell": {"a": 4.303, "c": 6.044}, "sites": [["Hf", "1a", 0, 0, 0], ["Ti", "1c", 0.5, 0.5, 0.5], ["Co", "2g", 0, 0.5, 0.2601], ["Ir", "2g", 0, 0.5, 0.7395], ["Zn", "1b", 0.5, 0.5, 0], ["Zn", "1d", 0, 0, 0.5]], "relaxed_in": "r²SCAN", "starting_structure": "a calculated one from the Open Quantum Materials Database"}, "ground_state": {"method": "r²SCAN", "program": "our DFT code", "energy_above_hull_meV_per_atom": 48, "magnetic_order": "antiferromagnetic"}, "notes_on_the_results": {"notes": ["Within 1.5 eV of the Fermi level the density of states, per eV and atom and averaged over about 0.1 eV, is highest (1.55) at −0.95 eV. Within 1.5 eV of the Fermi level it is lowest (0.25) at −0.10 eV."]}, "run_times": {"this_property": ["Our DFT code, r²SCAN single point with density of states (16 atoms, 7×7×7 k-mesh, 12×12×12 k-mesh for the density of states, spin-polarised): 5.2 min on 16 vCPUs (AMD EPYC)."]}}